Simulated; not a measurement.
{"formula": "C7H6N6O6", "space_group": "P-1", "property": "refractive index and optical absorption", "method": {"name": "r²SCAN+rVV10 by independent particles, moved to HSE06's gap, without excitons, local fields, phonons or spin–orbit coupling", "program": "dft", "known_error": "In our tests on three crystals of molecules or rare-gas atoms the refractive index was 6 to 9% too high, partly because their relaxed cells are denser than the measured ones."}, "notes": ["Local fields, which are strong in a molecule or a molecular ion, would lower the index most along its bonds, and can halve the birefringence, though they hardly changed a carbonate's.", "The onsets rest on HSE06's gap, which is too narrow in such crystals, and leave out excitons, which lower a real edge and so take back much of that error, or reverse it. In our two tests, that gap lay 0.3 and 0.4 eV above the measured edge of absorption.", "Coordinates of k are in the reciprocal axes of the conventional cell."], "caution": "The crystal's structure or ground state is in some doubt; see the notes after the results.", "structure": {"cell": {"a": 7.445, "b": 7.6, "c": 8.922, "alpha": 104.16, "beta": 94.47, "gamma": 100.8}, "sites": [["C", "2i", 0.0596, 0.2523, 0.0953], ["C", "2i", 0.0576, 0.7208, 0.2099], ["C", "2i", 0.12, 0.8303, 0.9739], ["C", "2i", 0.127, 0.3548, 0.8705], ["C", "2i", 0.1768, 0.8109, 0.1182], ["C", "2i", 0.1837, 0.3483, 0.0184], ["C", "2i", 0.2361, 0.798, 0.4573], ["H", "2i", 0.1785, 0.0467, 0.4466], ["H", "2i", 0.2176, 0.9003, 0.9123], ["H", "2i", 0.3238, 0.4105, 0.0732], ["H", "2i", 0.3097, 0.5753, 0.5109], ["H", "2i", 0.3535, 0.0613, 0.5891], ["H", "2i", 0.4194, 0.7877, 0.637], ["O", "2i", 0.0143, 0.1333, 0.3048], ["O", "2i", 0.2659, 0.3739, 0.6517], ["O", "2i", 0.272, 0.3274, 0.3128], ["O", "2i", 0.3786, 0.5816, 0.8685], ["O", "2i", 0.4524, 0.7779, 0.2303], ["O", "2i", 0.449, 0.0245, 0.1499], ["N", "2i", 0.1016, 0.6934, 0.3462], ["N", "2i", 0.1192, 0.2382, 0.2472], ["N", "2i", 0.2662, 0.4429, 0.7905], ["N", "2i", 0.2725, 0.9842, 0.4893], ["N", "2i", 0.3287, 0.7152, 0.5421], ["N", "2i", 0.372, 0.876, 0.1705]], "relaxed_in": "r²SCAN+rVV10", "starting_structure": "a measured one from the Crystallography Open Database"}, "values": {"refractive_index_at_long_wavelengths": 1.99, "electronic_permittivity": 3.95, "refractive_index_at_589_nm": 2.18, "refractive_index_at_589_nm_by_polarisation": {"at 41° from b": 1.64, "at 45° from a": 2.15, "at 24° from c": 2.65}, "birefringence_at_long_wavelengths": 0.709, "birefringence_at_589_nm": 1.013, "abbe_number": 4.3, "onset_of_direct_absorption_at_1_per_μm_eV": 2.77, "onset_above_band_gap_eV": 0.06, "onset_of_direct_absorption_at_10_per_μm_eV": 2.9, "direct_absorption_at_589_nm_per_μm": 0, "efficiency_of_an_ideal_solar_cell_0.5_μm_thick_by_direct_absorption_percent": 7.3}, "ground_state": {"method": "r²SCAN+rVV10", "program": "dft", "energy_above_hull_meV_per_atom": 537, "magnetic_order": "none"}, "notes_on_the_results": {"notes": ["Every transition is moved up by 0.82 eV, which makes the least direct gap 2.77 eV, as in HSE06. The band gap in HSE06 is 2.71 eV, and without phonons nothing is absorbed between the two.", "The transition across r²SCAN+rVV10's least direct gap, at a point near k = (0.33, 0.2, −0.5), is forbidden or nearly so: its Kane energy 2|p|²/m is under 0.01 eV. The first transition at that point whose mean Kane energy is 1 eV or more lies 2.57 eV higher.", "Some polarisation reaches 1 per μm at 2.77 eV, and at 3.08 eV all of them do, a spread of 0.30 eV. The first polarisation lies at 31° from a and the last at 31° from b, 86° apart.", "Up to 10 eV, the mean ε₂, smoothed by 0.1 eV, has 5 peaks, of which the lowest in energy and the most prominent are 7.9 at 3.2 eV, 4.7 at 5.4 eV, 1.8 at 6.8 eV and 2.4 at 7.8 eV.", "Sunlight (AM1.5G) offers 3.9 mA/cm² above the band gap of 2.71 eV, of which a film 500 nm thick on a mirror, with no reflection at its front, absorbs 3.3 by direct transitions. With only the radiative loss of a perfect absorber with that gap, a film's efficiency would be 7.3%.", "The remaining notes are on the crystal's structure and ground state.", "In our tests on crystals of molecules, so narrow a gap in r²SCAN+rVV10 was typically 25 to 40% narrower than HSE06's, which may itself be too narrow."]}, "run_times": {"this_property": ["HSE06 single point with band energies (50 atoms, 18 k-points, bands at 9 k-points): 33 s on 16 vCPUs (AMD EPYC).", "r²SCAN+rVV10 single point with independent-particle optics (50 atoms, 48 k-points, 218 bands, k·p interpolation between the k-points): 40 s on 16 vCPUs (AMD EPYC).", "r²SCAN+rVV10 single point with independent-particle optics (50 atoms, 48 k-points, 1 k-point for the optics, 65 empty bands): 30 s on 16 vCPUs (AMD EPYC).", "Together these used 27 vCPU-minutes."]}}